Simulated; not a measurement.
{"formula": "Sc2Pd9Cu", "space_group": "P4/mmm", "property": "optical response and colour of a metal", "method": {"name": "r²SCAN", "program": "dft", "known_error": "In our tests on 21 metals, its reflectance near 633 nm missed the measured one by 4 percentage points in the median, but by 19 to 28 in copper, TiN and AuAl₂, and in an earlier test by 38 in VN."}, "notes": ["The spectrum is that of independent particles, without local fields or spin–orbit coupling. The free electrons' damping isn't calculated, but taken as 0.1 eV. The transitions between bands are smeared by 0.1 eV, and their lifetimes, which would smooth peaks and dips, are left out.", "A reflectance is a flat surface's at normal incidence, and the colour is that of its mirror reflection in daylight. They and ε are means over polarisations. The film is free-standing and has that mean ε, and the sunlight is AM1.5G. The sphere is far smaller than the wavelength, and a value for a range is a mean over photon energy. The dip is the lowest clear local minimum from 390 to 750 nm, and its place is only rough.", "The lowest plasmon is taken as the first energy at which ε₁ rises through zero with an ε₂ under 2, or under 5 if that zero is sharp. The strongest peak of energy loss can lie far higher. Over 8 eV ε₁ often grazes zero, so the plasmon can be many eV wide, and another zero could have counted. Its energy hasn't been tested against measurement."], "structure": {"cell": {"a": 3.936, "c": 11.776}, "sites": [["Sc", "2g", 0, 0, 0.3279], ["Pd", "1c", 0.5, 0.5, 0], ["Pd", "2e", 0, 0.5, 0.5], ["Pd", "2h", 0.5, 0.5, 0.3309], ["Pd", "4i", 0, 0.5, 0.1604], ["Cu", "1a", 0, 0, 0]], "relaxed_in": "r²SCAN", "starting_structure": "a calculated one from the Alexandria database"}, "values": {"unscreened_plasma_energy_of_free_electrons_eV": 3.93, "least_unscreened_plasma_energy_over_polarisations_eV": 3.23, "polarisation_of_plasmon_and_onset": "across c", "lowest_plasmon_eV": 8.82, "interband_onset_eV": null, "reflectance_percent": {"450 nm": 64, "550 nm": 58, "633 nm": 48, "650 nm": 47}, "permittivity_at_633_nm": {"ε1": 9.7, "ε2": 19}, "dip_in_reflectance": {"wavelength_nm": 670, "reflectance_percent": 47}, "interband_ε2": {"0.5 eV": 73, "0.75 eV": 40, "1 eV": 27, "1.25 eV": 23, "1.5 eV": 19, "2 eV": 20, "3 eV": 14, "5 eV": 6.7}, "colour_CIELAB": {"L*": 80, "a*": -6, "b*": -6, "C*": 8}, "sunlight_absorbed_by_an_opaque_piece_percent": 40, "daylight_through_a_10_nm_film_percent": 15, "width_of_hyperbolic_range_eV": 0.0, "absorption_of_a_small_sphere_in_water_um2_per_um3": {"400 to 700 nm": 12, "700 to 1350 nm": 6.5}, "mean_interband_ε2_from_800_to_2500_nm": 33}, "ground_state": {"method": "r²SCAN", "program": "dft", "energy_above_hull_meV_per_atom": 26, "magnetic_order": "none"}, "notes_on_the_results": {"notes": ["The free electrons' plasma energy is 3.93 eV (4.2 across c and 3.2 along c). The plasmon is given for light polarised across c, where the crystal conducts best. That polarisation's ε₁ first rises through zero at 1.55 eV, but with an ε₂ of 17 that is too damped to count as a plasmon. The lowest zero that is sharp, or has little loss, is the plasmon at 8.82 eV.", "Up to 8 eV, the mean ε₂ of the transitions between bands has a local peak of 31 at 2.4 eV. For light polarised across c, the ε₂ of the transitions between bands is already over 1 at 0.3 eV, the lowest energy that is looked at, so no onset is given. A clear window, in which it stays under 1 just above the plasmon, is looked for only where the plasmon lies under 5 eV.", "At 633 nm, depending on the polarisation, it reflects 47% across c and 50% along c, a contrast of 3 points.", "Between 0.5 and 5 eV, a small sphere of it in water absorbs with its most prominent peak at 1.73 eV, where its cross-section for each volume is 9.0 μm² per μm³ and ε is 3.6 + 16i for the polarisation that absorbs most. By 5 eV that cross-section has risen further, to 79. The sphere's plasmon needs ε₁ near −3.5 and a small ε₂.", "From 0.40 eV to 0.57 eV, ε₁ is negative for one polarisation and positive for another, and that is the widest of several such stretches. But to count as hyperbolic it has to be larger in size than ε₂ in both, and no such range is 0.05 eV wide. Within that stretch it comes nearest at 0.48 eV, where ε is −119 + 83i across c and 8.7 + 106i along c."]}, "run_times": {"this_property": ["r²SCAN single point with independent-particle optics (12 atoms, 324 k-points, 162-point k-mesh for the optics, 214 bands, k·p interpolation between the k-points): 3.4 min on 4 vCPUs (Intel Xeon)."]}}